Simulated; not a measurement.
{"formula": "La2Co2Ag", "space_group": "Cmmm", "property": "altermagnetism and spin splitting", "method": {"name": "r²SCAN", "program": "dft", "known_error": "Its classing of a given order agreed with a second analysis for all 137 antiferromagnets in our tests, so it is as sure as the calculated order and structure."}, "notes": ["The remaining notes are on the crystal's structure and ground state.", "r²SCAN puts the magnetic metals Cr, Fe and Co too low in energy beside many of their compounds, so one that has been made can seem unstable, most of all where that element is among its competing phases.", "r²SCAN can give a metal moments that are too large, or that the real one lacks, and can choose the wrong order."], "values": {"is_altermagnet": false, "largest_spin_moment_within_a_sphere_μB": 1.54}, "structure": {"cell": {"a": 3.945, "b": 14.193, "c": 4.057}, "sites": [["La", "4i", 0, 0.1316, 0], ["Co", "4j", 0, 0.2879, 0.5], ["Ag", "2c", 0.5, 0, 0.5]], "relaxed_in": "r²SCAN", "starting_structure": "a calculated one from the Alexandria database"}, "ground_state": {"method": "r²SCAN", "program": "dft", "energy_above_hull_meV_per_atom": 49, "magnetic_order": "antiferromagnetic"}, "notes_on_the_results": {"notes": ["In the calculated order, spins are parallel out to 3.94 Å, and opposed in all of the Co–Co pairs at 4.06 Å and in all at 4.64 Å. The real crystal's pattern can be another.", "It isn't an altermagnet, since a translation takes one spin's atoms to the other's, which makes the two spins' bands the same at every k-point. None of the orders that were searched is one."]}}